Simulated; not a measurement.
{"formula": "HoTaO4", "space_group": "C2/c", "property": "point defect", "of": {"defect": "Ta vacancy"}, "method": {"name": "HSE06 supercell at one k-point, with the atoms held where r²SCAN left them after a search in PBEsol, and corrected for its size", "program": "VASP 6.6.1, with our DFT code for the band gap and the permittivities, and pydefect 0.10.1 for the correction"}, "notes": ["Charges from +3 to −5 were calculated, in a supercell of 60 atoms whose images lie 9.8 Å apart. There, at one mean-value k-point, away from Γ, VASP relaxed 68 defect structures with PBEsol, and then, with r²SCAN, the best at each charge that the defect held. A relaxation stops, often at its first step in the second functional, once it is predicted to gain under 4 meV more in the first or 8 meV in the second, and that gain is counted. One that runs out of steps may have up to 50 meV left. The size correction (after Kumagai and Oba) uses a static permittivity of 13 to 29 by axis.", "Only the nearest neighbours are listed, so longer bonds may be left out.", "In such a compound of Ta, HSE06's gap may be too wide as well as too narrow, and the levels' depths err with it.", "The remaining notes are on the crystal's structure and ground state.", "Ho is calculated as trivalent, with its 4f electrons held in the core, so their moment and levels are left out. Its PAW file is pslibrary's, regenerated with an added f projector that was set by agreement with VASP.", "The gap in r²SCAN is usually too narrow, but the 4f levels that are left out, above all Pr's and Tb's, can really lie inside a wide gap, and make the real one narrower still.", "The ground state's values with spin–orbit coupling are our DFT code's without it, plus the changes that VASP finds in r²SCAN, since our DFT code can't add it with our PAW files that hold 4f electrons in the core."], "caution": "Some of these results are doubtful; see the notes after them.", "structure": {"cell": {"a": 6.963, "b": 10.901, "c": 5.048, "beta": 130.83}, "sites": [["Ho", "4e", 0, 0.1312, 0.25], ["Ta", "4e", 0, 0.6026, 0.25], ["O", "8f", 0.1587, 0.2894, 0.6604], ["O", "8f", 0.2442, 0.4687, 0.2133]], "relaxed_in": "r²SCAN", "starting_structure": "a calculated one from the Materials Project"}, "values": {"host_band_gap_eV": 5.72, "stable_charges": null, "transition_levels": [{"charges": "+2/0", "above_valence_band_eV": null, "below_conduction_band_eV": null}, {"charges": "0/-1", "above_valence_band_eV": 2.05, "below_conduction_band_eV": 3.67}, {"charges": "-1/-2", "above_valence_band_eV": 2.61, "below_conduction_band_eV": 3.11}, {"charges": "-2/-5", "above_valence_band_eV": null, "below_conduction_band_eV": null}]}, "ground_state": {"method": "r²SCAN", "program": "our DFT code", "energy_above_hull_meV_per_atom": 0, "magnetic_order_without_4f_moments": "none"}, "notes_on_the_results": {"notes": ["VASP then ran HSE06 on ten of the defect's structures and on the perfect cell, with the atoms held. Those are the states that were stable in r²SCAN or might become so, and the hybrid hasn't tested any other charge. The valence-band top is the perfect cell's highest level, moved by r²SCAN's step from its k-point to the true top, and the gap of 5.7 eV is HSE06's by our DFT code. These values leave out spin–orbit coupling, which narrows the ground state's gap by 0.04 eV. The 4f electrons of Ho are held in the core, so any band edge, level or trapping that they would bring is left out.", "The study in r²SCAN has these doubts. The closed shell at a charge of +1 came out unstable beside a stable open one, from whose structure it wasn't started. So a lower form or spin of it may have been missed, and its energy and levels aren't settled. The closed shell at a charge of −3 came out unstable beside a stable open one, from whose structure it wasn't started. So a lower form or spin of it may have been missed, and its energy and levels aren't settled. That charge may be the lowest in mid-gap, so the energy there isn't settled. With the Fermi level at the conduction-band bottom, Ho on Ta's site and a distant vacancy of Ho together cost 0.7 eV less, so there this vacancy may turn into such a pair. The hybrid ran only on its structures, so a level beside a charge of +1 and −3 isn't settled here either.", "A hybrid can put a charge's structures and spins in another order than r²SCAN does, and tends to favour bonds between anions. So any other one that r²SCAN had relaxed was to be repeated too, if by r²SCAN's differences of energy it would come within 0.2 eV of being stable in HSE06, or within 0.8 eV where it has more such bonds than r²SCAN's choice. That added three runs, at a charge of +2, −1 and −2. For the charge of −1, a state with one more such bond and no unpaired electron lies 0.09 eV below the first one that HSE06 ran, and takes its place. r²SCAN had put it 0.06 eV above its own choice.", "As the Fermi level rises through the gap, the defect's charge seems to go from +2 to 0, then −1, then −2, then −5. (+2/0) isn't settled, and came out 1.44 eV above the valence-band top and 4.27 eV below the conduction-band bottom. It takes more than one electron at once (negative U), and there the charge +1 lies 0.18 eV higher. (0/−1) lies 2.05 eV above the valence-band top and 3.67 eV below the conduction-band bottom. (−1/−2) lies 2.61 eV above the valence-band top and 3.11 eV below the conduction-band bottom. (−2/−5) isn't settled, and came out 2.66 eV above the valence-band top and 3.06 eV below the conduction-band bottom. It takes more than one electron at once (negative U), and there the charge −3 lies 0.15 eV higher and −4 lies 0.36 eV higher.", "Counting from the valence-band top, the study from r²SCAN's energies, in the same gap, has (+2/0) at 1.32 eV; (0/−1) at 2.04 eV; (−1/−2) at 2.54 eV; (−2/−5) at 2.57 eV. Not all of that study's levels are settled.", "At a charge of −5, its 4 nearest O (at first 1.86 to 1.94 Å away) move about 0.35 Å outwards. At a charge of −2, with one unpaired electron and 93% of the atoms' spin on two O, one O atom nearby moves 1.1 Å, and then has 1 O at 1.34 Å, while 2 other O atoms move 0.6 to 0.7 Å. At a charge of −1, one O atom nearby moves 2.1 Å, into the empty site, and then has 2 O at 1.44 to 1.47 Å. At a charge of 0, with one unpaired electron and 73% of the atoms' spin on two O, one O atom nearby moves 2.0 Å, into the empty site, and then has 2 O at 1.35 to 1.38 Å. At a charge of +2, with one unpaired electron and 94% of the atoms' spin on four O, one O atom nearby moves 1.4 Å towards the site, and then has 1 O at 1.23 Å, while one other O atom moves 1.2 Å, and 4 atoms have between them formed 2 O–O bonds of 1.23 to 1.33 Å.", "At a charge of +3, HSE06 leaves a force of 2.1 eV/Å, net of any in the perfect cell, on an atom of a localised state that misses being stable by 0.45 eV, so that state might gain up to some tenths of an eV by relaxing.", "At a charge of −3 or above, the vacancy's holes can bond the anions around it in many ways. So further starting structures brought those anions together, or moved one towards the empty site. The most promising new structures, if any, were also relaxed in r²SCAN, and count where it finds them clearly lower. A still lower one isn't ruled out. At a charge of −5 the correction for the cell's size is 3.2 eV. It takes the charge as a point, and hasn't been tested here at so high a charge, so what rests on that state is less sure than usual.", "Another form of this crystal is 3 meV per atom lower, so this one may be unstable to a distortion that this supercell can't hold."], "on_the_method": {"known_error": "This sort of defect wasn't checked systematically, but donors' levels deeper than 0.1 eV were 0.3 eV from measured ones on average, and anion vacancies' 0.5 eV."}}, "run_times": {"this_property": ["Our DFT code, r²SCAN single point (12 atoms, 75 k-points): 6 s on 4 vCPUs (AMD EPYC 9R45).", "Our DFT code, HSE06 single point with band energies (12 atoms, 45 k-points, bands at 4 k-points): 52 s on 16 vCPUs (Intel Xeon).", "Our DFT code, r²SCAN single point with band energies (12 atoms, 147 k-points, bands at 4 k-points): 11 s on 4 vCPUs (Intel Xeon 6975P-C).", "Our DFT code, r²SCAN DFPT Γ-point phonons, permittivity and Born charges with their ground state (12 atoms, 75 k-points, 144-point k-mesh for the field's response in a reduced basis, 672-point k-mesh for the sum of the electric susceptibility): 11 min on 4 vCPUs (Intel Xeon 6975P-C).", "pydefect, finite-size charge corrections, 96 runs: 1 to 4 s each on 4 vCPUs, summing to 4.1 min.", "Its runs, timed or not, include those on the perfect crystal, and the semilocal search for the defect's structures."]}}